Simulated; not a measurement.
{"formula": "K2YbCdAs2", "space_group": "P-4m2", "property": "spin–orbit splittings at the band edges", "method": {"name": "r²SCAN with spin–orbit coupling", "program": "dft", "known_error": "In our tests on 11 semiconductors with no atom heavier than tellurium, r²SCAN's split-off energies were typically 5% under the measured ones (in Carrier and Wei, arXiv:cond-mat/0403409), while its gaps are usually too narrow, and its spin splittings have had only one test against measurement (Sakano et al., arXiv:1205.3005)."}, "notes": ["The bands, and so the gap, were made self-consistent with spin–orbit coupling, with no atom moved.", "Coordinates of k are in the reciprocal axes of the conventional cell.", "The remaining notes are on the crystal's structure and ground state.", "r²SCAN binds trivalent Yb too weakly, by about 0.6 eV for each Yb atom beyond its usual error, and divalent YbCl₂ by 0.4, in our tests against measurement.", "r²SCAN puts ytterbium's filled 4f states too high, so the real gap may be much wider than r²SCAN's.", "The ground state's two gaps alone don't show whether spin–orbit coupling has inverted the bands.", "With spin–orbit coupling a gap in r²SCAN+rVV10 is usually too narrow, unless the bands are inverted, so it needn't be nearer the real one than the gap without."], "caution": "Some of these results are doubtful; see the notes after them.", "values": {"r²SCAN_gap_without_the_coupling_eV": 0.19, "r²SCAN_gap_with_the_coupling_eV": 0.07, "valence_top_at": "near k = (0.17, 0.17, 0)", "conduction_bottom_at": "Γ", "valence_spin_splitting_meV": 32, "conduction_spin_splitting_meV": 0, "conduction_spin_splitting_coefficient_α_eV_Å": 0.05}, "structure": {"cell": {"a": 4.684, "c": 7.872}, "sites": [["K", "2g", 0, 0.5, 0.3615], ["Yb", "1a", 0, 0, 0], ["Cd", "1b", 0.5, 0.5, 0], ["As", "2g", 0, 0.5, 0.7961]], "relaxed_in": "r²SCAN+rVV10", "starting_structure": "a calculated one from the Open Quantum Materials Database"}, "ground_state": {"method": "r²SCAN+rVV10", "program": "dft", "energy_above_hull_meV_per_atom": 0, "magnetic_order": "none"}, "notes_on_the_results": {"notes": ["In so narrow a gap the coupling may have inverted the bands, which this calculation doesn't check.", "r²SCAN's gap with the coupling, 0.07 eV, is well under HSE06's, 1.06, which can make the spin splittings many times too large.", "Without the coupling, neither edge is a threefold level that lies clear of the other bands, so no split-off energy is given.", "Spins at the valence edge: the band's two branches lie 32 meV apart. The edge is a valley away from the k-points at which time reversal makes them meet, so it has no linear coefficient. Of such points the band comes nearest to the edge at X, 28 meV lower, near which its branches part by 2αk, with α of 0.06 eV Å along [1 0 0] and next to nothing across it.", "Spins at the conduction edge: the band's two branches lie within 1 meV of each other. Near Γ they part by 2αk, with a linear coefficient α of 0.05 eV Å across [0 0 1] and next to nothing along it. The spins turn the opposite way to k as k goes round the point, in Dresselhaus's pattern. Their component along any one axis makes up at most 50% of their squared length, with each direction of k weighted by its splitting squared. Rashba's pattern makes up 0% of the spins' squared length, with the same weights."]}, "run_times": {"this_property": ["r²SCAN single point, 2 runs (6 atoms): 10 s (75 k-points) and 16 s (216 k-points) on 4 vCPUs (Intel Xeon).", "r²SCAN single point with band energies, 2 runs (6 atoms, 128 k-points): 14 s (bands at 14 k-points) and 24 s (bands at 89 k-points) on 4 vCPUs (Intel Xeon).", "r²SCAN+SOC single point with band energies (6 atoms, 96 k-points, with a search for the band edges over many further k-points): 23 s on 16 vCPUs (AMD EPYC).", "Together these used 10 vCPU-minutes."]}}